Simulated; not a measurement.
{"formula": "Mn2P2O7", "space_group": "C2/m", "property": "band gap", "method": {"name": "HSE06, without phonons or spin–orbit coupling", "program": "dft", "known_error": "We have no test on such salts of divalent manganese, and in our tests on ten ionic halides without moments, to which it gave 4 to 6 eV, HSE06 was 1.1 to 2.6 eV narrower than the measured band gap."}, "notes": ["Whether the gap is direct is judged in the zone of the magnetic cell, which is twice as large as the crystal's primitive cell and folds its bands.", "Excitations within a partly filled d shell can absorb light far below this gap.", "The remaining notes are on the crystal's structure and ground state.", "r²SCAN+U can choose the wrong magnetic order, or give one to a crystal that really has none."], "structure": {"cell": {"a": 6.646, "b": 8.599, "c": 4.55, "beta": 102.64}, "sites": [["Mn", "4g", 0, 0.3086, 0], ["P", "4i", 0.2167, 0, 0.4089], ["O", "2c", 0, 0, 0.5], ["O", "4i", 0.3733, 0, 0.7078], ["O", "8j", 0.226, 0.1472, 0.2257]], "relaxed_in": "r²SCAN+U (U = 1.7 eV on Mn)", "starting_structure": "a calculated one from the Materials Project"}, "values": {"band_gap_eV": 5.37, "gap_type": "indirect", "least_direct_gap_eV": 5.41, "sizes_of_the_largest_moments_within_atomic_spheres_μB": {"Mn": 4.27}}, "ground_state": {"method": "r²SCAN+U", "program": "dft", "energy_above_hull_meV_per_atom": 0, "band_gap_eV": 4.29, "magnetic_order": "antiferromagnetic"}, "run_times": {"this_property": ["HSE06 single point with band energies (22 atoms, 24 k-points, bands at 1 k-point, spin-polarised): 94 s on 16 vCPUs (AMD EPYC)."]}}